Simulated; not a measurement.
{"material": "amorphous SiO₂/largely crystalline HfO₂ with an oxide layer of 75% Rb and 25% Y", "family": "dipole layers between amorphous silica and largely crystalline hafnia", "design": {"dopant": "Rb", "codopant": "Y", "share": 25}, "added_cations_1e14_per_cm2": {"Rb": 5.44, "Y": 1.81}, "method": "Learned potentials made this structure. NEP89 quenched the two films, and PET-MAD relaxed them, and then, with every mass set to 25 u, melted the middle of the stack at 5000 K, held it at 3200 K for 4.5 ps, cooled it to 1400 K in 9 ps and then to 100 K, and relaxed it. r²SCAN at 500 eV (PAW, Γ point, dipole correction) then relaxed it for up to 12 steps, towards 0.12 eV/Å. Atoms tagged 0 stayed where the potentials put them, and those tagged 2 moved as one body. The undoped stacks' and crystalline oxides' values were calculated beforehand in the DFT code, with the same PAW files. A threshold shift is the vacuum step of a blank, which is the same stack with a layer of HfO₂, less this stack's.", "check_against_measurements": "This method missed its check: for six elements, differences between mean shifts were 0.32 V off, where 0.25 was allowed and predicting no change gives 0.44. That supports a large change's direction, and not its size. The other quantities are unchecked. No measured shift was compared for Rb. Measured with Y alone, in other stacks: −0.14 V for 0.1 nm of its oxide, and −0.22 V for 0.7 nm (Zheng et al., IEEE Transactions on Electron Devices, 2022).", "limits": "There is no silicon channel, gate metal or fixed charge, and the layer was put at the interface by hand. The potentials have no explicit long-range electrostatics. PET-MAD's energies favour large dipoles more than r²SCAN's do, so it probably exaggerates differences between layers. The slab's free faces can set its gap. The melt's height is fixed by an assumed volume for each oxide, which the added thickness mostly repeats.", "note": "This is one small glass. Its step scatters from glass to glass by 0.6 to 1.2 V, depending on the layer, so only the mean of many is a prediction. A state's shares are as the DFT code divides it among the atoms, and another division would give other shares.", "zero_of_the_shifts": "The blank only adds HfO₂ to HfO₂, which should shift nothing, yet its vacuum step lies 0.26 ± 0.05 V from that of the stack with no layer, for an unknown cause. So the zero of these shifts is unsure by about that much, and those from the blank were mostly more negative than the measured ones.", "threshold_shift_of_all_cells_V": {"mean": -1.668, "standard_error": 0.107, "cells": 122, "mean_from_the_stack_with_no_layer": -1.406}, "r2SCAN": {"vacuum_step_hafnia_less_silica_eV": -0.307, "slab_gap_eV": 3.986, "highest_filled_state_shares": {"O": 0.93, "Si": 0.0, "Hf": 0.05, "Rb": 0.02, "Y": 0.0}, "lowest_empty_state_shares": {"O": 0.45, "Si": 0.01, "Hf": 0.5, "Rb": 0.03, "Y": 0.01}, "threshold_shift_V": -0.147, "largest_force_left_eV_per_angstrom": 0.116, "dopants": {"Rb": {"effective_coordination_number": 5.26, "oxygen_bond_angstrom": 2.902, "share_of_its_oxygens_on_Si": 0.7, "share_of_its_oxygens_on_Hf": 0.4}, "Y": {"effective_coordination_number": 5.61, "oxygen_bond_angstrom": 2.292, "share_of_its_oxygens_on_Si": 0.09, "share_of_its_oxygens_on_Hf": 0.91}}, "Si_O_Si_bridges": 44, "oxygens_on_one_Si": 8, "O_O_bonds": 0}, "structure_from_the_learned_potentials": {"cell_angstrom": [10.5, 10.5, 30.0], "elements": "O O Si Si Si O O O Si O O Si O O Si O Si O Si Si O O O O O Si O Si O O O O Si O Si Si O O Si O O O O Si O O O O O O Si O O Si O O O O O O Si O Si O Si Si O O O Si Si O O O O O O O Hf O O Hf O Hf O Hf Hf O Hf O Hf Hf O O Hf O O O Hf O O O O O O Hf O O Hf O O Hf O O Hf O Hf O Hf O Hf Hf Hf O Hf O Hf O O O Hf O O O O O O O O O Hf O O Hf Rb Rb Rb O Rb Y Rb O Rb O O O O Y", "tags": "11100011100110011011101000011110000000100010011110101111001111101011100022111121112122111221121122212221122111211111211112212211121212112211111211111111111111", "positions_angstrom": [[2.905, 8.817, 12.89], [9.857, 0.571, 10.834], [0.944, 7.282, 11.03], [5.177, 0.056, 7.096], [10.236, 8.836, 7.482], [8.065, 0.122, 8.795], [3.884, 3.411, 14.917], [4.474, 9.616, 10.921], [6.294, 2.533, 11.673], [1.141, 4.42, 7.875], [4.697, 5.555, 5.915], [5.302, 2.606, 14.604], [7.714, 3.08, 11.965], [2.021, 5.082, 5.511], [1.091, 3.98, 6.309], [2.344, 8.086, 10.398], [2.982, 7.18, 13.142], [6.965, 6.523, 7.059], [9.068, 10.031, 9.894], [4.924, 4.68, 9.764], [1.038, 6.192, 9.702], [5.476, 10.496, 8.659], [8.025, 6.753, 9.457], [4.266, 1.364, 6.697], [8.49, 2.088, 7.066], [3.159, 6.142, 6.041], [2.283, 10.496, 5.725], [5.081, 0.414, 10.15], [1.777, 6.491, 12.285], [1.402, 2.587, 10.346], [3.297, 4.779, 9.591], [9.384, 10.019, 6.686], [2.674, 8.983, 6.239], [4.204, 9.258, 6.816], [2.622, 1.268, 6.709], [8.585, 3.684, 6.722], [8.774, 4.814, 7.903], [2.877, 6.382, 7.628], [2.284, 1.437, 9.833], [6.706, 0.15, 6.49], [2.934, 7.616, 5.357], [1.292, 8.655, 7.07], [0.434, 0.611, 13.289], [8.154, 0.487, 7.217], [1.854, 2.555, 6.13], [8.275, 9.0, 10.821], [3.874, 1.49, 10.084], [6.293, 1.025, 10.993], [5.512, 5.847, 10.721], [9.471, 7.399, 7.289], [6.99, 5.032, 14.961], [7.084, 4.106, 6.132], [7.262, 7.136, 12.038], [0.458, 10.439, 11.892], [5.391, 3.396, 10.593], [4.525, 6.92, 12.729], [10.009, 3.853, 5.876], [5.543, 4.683, 8.279], [2.827, 6.646, 14.652], [9.82, 6.775, 11.316], [8.386, 7.392, 10.908], [6.35, 5.311, 13.465], [2.967, 9.241, 11.299], [2.164, 1.002, 8.269], [5.918, 6.268, 12.237], [2.068, 5.464, 8.692], [5.494, 1.169, 15.332], [1.993, 0.123, 11.008], [5.287, 2.412, 12.988], [8.352, 6.4, 7.921], [6.032, 5.204, 6.805], [10.206, 9.215, 9.062], [9.311, 3.313, 22.998], [1.805, 10.174, 22.38], [9.444, 1.71, 20.878], [7.652, 9.196, 20.97], [3.079, 8.157, 20.822], [0.888, 6.513, 18.817], [3.247, 8.574, 22.828], [9.51, 7.857, 17.476], [0.953, 4.667, 16.133], [0.816, 8.754, 18.012], [9.889, 8.658, 24.643], [5.848, 3.789, 21.826], [1.836, 1.579, 24.304], [3.016, 1.538, 22.642], [6.276, 7.387, 20.535], [4.952, 5.696, 21.82], [4.066, 2.309, 19.106], [4.065, 3.356, 22.794], [8.622, 1.395, 22.794], [0.31, 0.084, 20.61], [3.717, 5.193, 17.365], [6.746, 4.73, 23.539], [5.914, 10.355, 21.683], [5.219, 2.89, 17.524], [9.702, 7.008, 22.757], [7.148, 7.721, 24.569], [5.873, 6.594, 23.618], [1.786, 10.333, 19.192], [9.816, 10.149, 22.503], [1.44, 3.53, 22.505], [1.916, 8.626, 24.458], [6.702, 1.867, 21.944], [7.818, 7.137, 19.359], [0.562, 6.9, 24.218], [1.659, 6.789, 22.519], [1.659, 1.688, 20.994], [5.818, 4.839, 17.846], [2.219, 5.182, 20.796], [1.828, 5.005, 24.527], [3.605, 9.539, 19.361], [10.152, 3.509, 18.832], [4.377, 0.492, 18.029], [8.275, 8.968, 18.727], [5.196, 3.714, 19.92], [8.655, 5.217, 22.759], [7.644, 4.268, 21.058], [1.009, 3.508, 20.391], [6.042, 5.722, 16.083], [0.521, 6.71, 20.818], [2.959, 5.15, 22.819], [0.447, 3.362, 24.199], [9.838, 10.266, 18.753], [8.318, 8.517, 23.164], [9.831, 1.397, 24.486], [2.807, 4.938, 15.709], [10.043, 5.022, 21.1], [0.035, 8.553, 20.43], [7.315, 10.311, 23.162], [6.162, 0.936, 17.236], [9.852, 5.188, 24.539], [7.355, 1.633, 18.679], [5.332, 8.365, 22.381], [7.391, 6.827, 22.182], [1.131, 9.46, 16.335], [3.877, 6.741, 23.88], [4.243, 10.498, 23.066], [6.668, 3.404, 15.078], [4.282, 0.992, 20.706], [8.345, 3.078, 19.557], [5.318, 6.344, 19.099], [5.521, 9.202, 19.897], [0.623, 10.247, 24.092], [9.776, 8.529, 14.553], [0.892, 1.643, 16.859], [9.644, 3.89, 10.351], [7.046, 9.678, 17.343], [3.802, 9.282, 15.555], [9.671, 5.517, 17.318], [9.374, 2.772, 13.964], [0.444, 8.81, 11.803], [2.8, 3.678, 12.248], [7.776, 4.454, 18.125], [2.375, 3.223, 18.92], [8.533, 5.323, 15.301], [2.959, 8.207, 18.08], [3.143, 6.251, 19.116]]}, "structure_after_r2SCAN": {"cell_angstrom": [10.5, 10.5, 30.0], "elements": "O O Si Si Si O O O Si O O Si O O Si O Si O Si Si O O O O O Si O Si O O O O Si O Si Si O O Si O O O O Si O O O O O O Si O O Si O O O O O O Si O Si O Si Si O O O Si Si O O O O O O O Hf O O Hf O Hf O Hf Hf O Hf O Hf Hf O O Hf O O O Hf O O O O O O Hf O O Hf O O Hf O O Hf O Hf O Hf O Hf Hf Hf O Hf O Hf O O O Hf O O O O O O O O O Hf O O Hf Rb Rb Rb O Rb Y Rb O Rb O O O O Y", "tags": "11100011100110011011101000011110000000100010011110101111001111101011100022111121112122111221121122212221122111211111211112212211121212112211111211111111111111", "positions_angstrom": [[2.865, 8.837, 12.863], [9.812, 0.548, 10.861], [0.912, 7.284, 11.027], [5.177, 0.056, 7.096], [10.236, 8.836, 7.482], [8.065, 0.122, 8.795], [3.673, 3.466, 14.866], [4.431, 9.591, 10.873], [6.213, 2.521, 11.706], [1.141, 4.42, 7.875], [4.697, 5.555, 5.915], [5.074, 2.621, 14.597], [7.628, 3.068, 12.037], [2.021, 5.082, 5.511], [1.091, 3.98, 6.309], [2.283, 8.099, 10.371], [2.935, 7.207, 13.149], [6.965, 6.523, 7.059], [9.053, 10.01, 9.898], [4.91, 4.666, 9.761], [1.029, 6.18, 9.703], [5.476, 10.496, 8.659], [8.004, 6.728, 9.454], [4.266, 1.364, 6.697], [8.49, 2.088, 7.066], [3.159, 6.142, 6.041], [2.283, 10.496, 5.725], [5.051, 0.406, 10.15], [1.745, 6.504, 12.277], [1.354, 2.578, 10.317], [3.286, 4.759, 9.574], [9.384, 10.019, 6.686], [2.674, 8.983, 6.239], [4.204, 9.258, 6.816], [2.622, 1.268, 6.709], [8.585, 3.684, 6.722], [8.774, 4.814, 7.903], [2.877, 6.382, 7.628], [2.255, 1.428, 9.837], [6.706, 0.15, 6.49], [2.934, 7.616, 5.357], [1.292, 8.655, 7.07], [0.458, 0.653, 13.288], [8.154, 0.487, 7.217], [1.854, 2.555, 6.13], [8.231, 8.97, 10.792], [3.841, 1.48, 10.094], [6.242, 1.011, 11.027], [5.471, 5.826, 10.737], [9.471, 7.399, 7.289], [6.757, 5.004, 15.032], [7.084, 4.106, 6.132], [7.231, 7.09, 12.041], [0.43, 10.436, 11.913], [5.374, 3.37, 10.565], [4.464, 6.932, 12.716], [10.009, 3.853, 5.876], [5.543, 4.683, 8.279], [2.717, 6.711, 14.662], [9.792, 6.772, 11.309], [8.348, 7.367, 10.907], [6.235, 5.309, 13.497], [2.926, 9.24, 11.273], [2.164, 1.002, 8.269], [5.859, 6.258, 12.254], [2.068, 5.464, 8.692], [5.159, 1.185, 15.341], [1.947, 0.116, 10.991], [5.147, 2.429, 12.976], [8.352, 6.4, 7.921], [6.032, 5.204, 6.805], [10.206, 9.215, 9.062], [8.904, 3.339, 23.053], [1.398, 10.2, 22.434], [9.052, 1.758, 20.933], [7.239, 9.227, 21.033], [2.682, 8.172, 20.865], [0.485, 6.543, 18.853], [2.84, 8.6, 22.883], [9.084, 7.854, 17.56], [0.718, 4.733, 16.12], [0.384, 8.764, 18.084], [9.482, 8.684, 24.698], [5.452, 3.814, 21.891], [1.429, 1.605, 24.359], [2.61, 1.563, 22.696], [5.834, 7.398, 20.605], [4.548, 5.723, 21.868], [3.695, 2.337, 19.165], [3.658, 3.382, 22.849], [8.215, 1.421, 22.848], [-0.101, 0.108, 20.673], [3.375, 5.22, 17.376], [6.339, 4.756, 23.594], [5.508, 10.374, 21.742], [4.831, 2.922, 17.56], [9.295, 7.034, 22.812], [6.741, 7.746, 24.624], [5.466, 6.62, 23.672], [1.372, 10.352, 19.242], [9.409, 10.175, 22.558], [1.033, 3.556, 22.56], [1.51, 8.651, 24.513], [6.296, 1.894, 21.994], [7.38, 7.155, 19.439], [0.155, 6.926, 24.273], [1.252, 6.815, 22.574], [1.255, 1.711, 21.046], [5.454, 4.858, 17.913], [1.807, 5.222, 20.84], [1.421, 5.031, 24.582], [3.192, 9.559, 19.393], [9.771, 3.544, 18.882], [3.977, 0.521, 18.076], [7.838, 8.971, 18.784], [4.824, 3.741, 19.964], [8.248, 5.243, 22.814], [7.239, 4.3, 21.116], [0.617, 3.532, 20.455], [5.752, 5.674, 16.111], [0.125, 6.729, 20.876], [2.552, 5.176, 22.874], [0.04, 3.388, 24.254], [9.403, 10.273, 18.843], [7.911, 8.543, 23.219], [9.424, 1.423, 24.541], [2.569, 4.976, 15.684], [9.639, 5.047, 21.152], [-0.338, 8.574, 20.495], [6.908, 10.336, 23.217], [5.766, 0.968, 17.274], [9.445, 5.214, 24.594], [6.956, 1.689, 18.712], [4.925, 8.391, 22.436], [6.981, 6.859, 22.24], [0.631, 9.483, 16.393], [3.47, 6.767, 23.934], [3.836, 10.524, 23.121], [6.451, 3.374, 15.11], [3.874, 1.016, 20.754], [7.955, 3.118, 19.617], [4.902, 6.358, 19.144], [5.108, 9.222, 19.942], [0.216, 10.273, 24.147], [9.485, 8.355, 14.518], [0.513, 1.69, 17.0], [9.558, 3.841, 10.381], [6.63, 9.709, 17.39], [3.202, 9.516, 15.58], [9.354, 5.519, 17.411], [9.268, 2.806, 14.033], [0.399, 8.809, 11.823], [2.708, 3.715, 12.208], [7.412, 4.496, 18.192], [2.013, 3.266, 18.999], [8.287, 5.319, 15.393], [2.542, 8.233, 18.114], [2.735, 6.263, 19.132]]}, "run_times": ["melt and quench of 2 cells with the learned potential PET-MAD, 64 runs (158 atoms): 3,027 to 5,849 s each on 4 vCPUs (AMD EPYC).", "r²SCAN relaxation, 123 runs (158 atoms): 144 to 1,060 s each on 16 vCPUs (AMD EPYC, Intel Xeon).", "HSE06 single point, 4 runs (158 atoms): 428 to 952 s each on 16 vCPUs (AMD EPYC, Intel Xeon)."]}